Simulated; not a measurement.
{"material": "amorphous Ga₀.₈Ta₀.₂O₁.₇ on monolayer WS₂", "family": "amorphous insulators on monolayer channels", "design": {"channel": "WS2", "host": "Ga", "guest": "Ta", "share": 0.2, "nitrogen": 0}, "what": "one periodic stack of amorphous Ga₀.₈Ta₀.₂O₁.₇ and monolayer WS₂, with two interfaces", "formula": "Ga37Ta9W12H8O82S24", "method": "A stack is periodic, with one perfect trigonal prismatic sheet of 12 formula units between the two faces of a film of the insulator. The film was melted and quenched alone by the learned potential PET-MAD, with every mass set to 25 u, and four hydrogens on each face, which extra anions balance (two H₂O in an oxide). Restraints kept it within 21 Å, the anions apart, and each hydrogen on an anion near its face. That potential, with D3's dispersion, laid the sheet on the film and set the stack's height. Then r²SCAN+rVV10 relaxed its atoms for up to about eight steps at Γ, and r²SCAN at one other k-point lined up the sheet and the film's middle by the potentials at their atoms. The insulator's edges are medians over 6 cells of the glass alone, which PET-MAD quenched and r²SCAN relaxed. They are from PBE0 with 1/ε∞ of exact exchange, in one snapshot of PET-MAD's zero-point and 300 K vibrations. The sheet is cut from the 2H crystal, as r²SCAN+rVV10 relaxes that. Its edges are the free sheet's in HSE06, each moved as spin–orbit coupling moves r²SCAN's. The code is our DFT code, but for the crystal, the spin–orbit shifts and the glass's ε∞, which are VASP's.", "check_against_measurements": {"summary": "This method failed its check, against 20 barriers for holes by photoemission on MoS₂ and WS₂ of one or more layers. A change of insulator was 1.31 eV off (root mean square), where 0.5 was allowed and predicting no change gives 1.28. The values were 1.0 eV off, and the worst, one each of TiO₂ and ZnO, 2.5 eV. Three changes of channel on silica were 0.95 eV off, against 0.57. Six conduction edges by internal photoemission were from 0.4 eV too low to 1.4 eV too high. These figures are from before hydrogen was tethered to the anions in the melt. The channel's gap, which the barrier for electrons subtracts, is unchecked, as are the density, the permittivity and the bonds.", "properties": {}}, "caveats": ["The barriers rest on the dipoles of the film's faces, which the potential and the assumed amount of hydrogen set, and the standard errors leave that out. The potential feels no long-range field, and nothing keeps a film unpolarised. So a stack's barriers are for the film's middle, between faces whose own can differ by 2 eV. An insulator that is grown on a sheet may meet it quite differently, and its screening of the sheet's gap isn't included.", "A stack has a gap if r²SCAN gives it over 0.3 eV at its one k-point. The others are averaged in, and the mean is unsound if they are the majority.", "By our own rule, a cell is partly crystallised if its cations' strongest Bragg peak is over half a perfect crystal's. Glassy ones have 0.15 to 0.4 of it, and some lie between.", "The hybrid's gaps of these glasses can miss those of real films by about 2 eV either way. Silica's is 9.9 eV against a measured 8.9 (Afanas'ev and Stesmans, 2000).", "The quick quench leaves defects in some films, such as molecules of water, or silicon with under four anions."], "this_stack": {"electron_barrier_ev": 0.509, "hole_barrier_ev": 2.864, "r2scan_gap_at_one_k_point_ev": 2.293}, "mean_of_all_stacks": {"electron_barrier_ev": 0.358, "hole_barrier_ev": 3.028, "percent_with_a_gap": 100.0}, "partly_crystallised": false, "strongest_bragg_peak_of_the_cations": 0.178, "closest_pair_across_without_hydrogen": {"atoms": "S–O", "angstrom": 3.0}, "hydrogens_on_no_anion": 0, "oxygens_with_two_or_more_hydrogens": 0, "quench_ps": 15.0, "structure_from_learned_potential": {"lattice_angstrom": [[10.97, 0.0, 0.0], [-5.485, 9.5, 0.0], [0.0, 0.0, 26.902]], "sites_fractional": [["W", 0.1845, 0.6808, 0.0638], ["S", 0.8509, 0.3478, 0.0063], ["S", 0.8513, 0.3487, 0.1214], ["W", 0.3504, 0.0144, 0.0642], ["S", 0.0181, 0.6814, 0.006], ["S", 0.0193, 0.6817, 0.1221], ["W", 0.1845, 0.1808, 0.0648], ["S", 0.8512, 0.8479, 0.0065], ["S", 0.8523, 0.8493, 0.1226], ["W", 0.3516, 0.5143, 0.0648], ["S", 0.0188, 0.181, 0.0063], ["S", 0.0173, 0.1815, 0.1225], ["W", 0.5185, 0.8478, 0.0638], ["S", 0.1855, 0.5135, 0.0062], ["S", 0.184, 0.5146, 0.1222], ["W", 0.5189, 0.3484, 0.0655], ["S", 0.1846, 0.0157, 0.0062], ["S", 0.1846, 0.0147, 0.1226], ["W", 0.6852, 0.6814, 0.065], ["S", 0.3533, 0.3481, 0.008], ["S", 0.3506, 0.3477, 0.1232], ["W", 0.8514, 0.0147, 0.0644], ["S", 0.518, 0.6799, 0.0066], ["S", 0.5176, 0.6821, 0.1226], ["W", 0.6841, 0.1806, 0.0643], ["S", 0.3515, 0.8477, 0.0059], ["S", 0.3518, 0.848, 0.1212], ["W", 0.8513, 0.5157, 0.0643], ["S", 0.5178, 0.182, 0.0068], ["S", 0.5179, 0.1801, 0.1226], ["W", 0.0184, 0.8482, 0.0643], ["S", 0.6839, 0.5147, 0.0071], ["S", 0.6856, 0.5153, 0.1232], ["W", 0.0181, 0.3474, 0.0641], ["S", 0.6853, 0.0149, 0.0061], ["S", 0.6842, 0.0145, 0.1221], ["O", 0.7015, 0.1969, 0.398], ["O", 0.3886, 0.6533, 0.6535], ["Ga", 0.8154, 0.1222, 0.5189], ["Ga", 0.683, 0.2518, 0.5599], ["Ga", 0.5193, 0.0838, 0.6601], ["Ga", 0.188, 0.3194, 0.8529], ["O", 0.4513, 0.2591, 0.3194], ["O", 0.2301, 0.6241, 0.7508], ["O", 0.5383, 0.9532, 0.6211], ["Ga", 0.9902, 0.7572, 0.4311], ["Ga", 0.9302, 0.8862, 0.5317], ["Ga", 0.1346, 0.1154, 0.4364], ["Ta", 0.4955, 0.4031, 0.7683], ["Ga", 0.9113, 0.9636, 0.652], ["O", 0.5042, 0.5287, 0.3732], ["O", 0.3786, 0.2752, 0.5484], ["Ta", 0.459, 0.682, 0.3824], ["O", 0.2424, 0.2899, 0.9125], ["Ta", 0.9167, 0.2545, 0.4019], ["Ga", 0.8826, 0.5238, 0.3457], ["O", 0.7238, 0.8138, 0.6542], ["O", 0.6193, 0.3013, 0.4977], ["O", 0.0255, 0.6259, 0.3026], ["Ga", 0.4835, 0.9016, 0.5473], ["O", 0.575, 0.3787, 0.906], ["O", 0.5697, 0.519, 0.4932], ["O", 0.033, 0.8107, 0.4996], ["O", 0.4249, 0.1966, 0.7714], ["O", 0.4216, 0.0688, 0.388], ["O", 0.2983, 0.7709, 0.5664], ["O", 0.1766, 0.8325, 0.406], ["O", 0.8038, 0.0442, 0.3933], ["O", 0.6668, 0.5158, 0.7965], ["O", 0.2278, 0.9879, 0.5868], ["O", 0.1595, 0.165, 0.7418], ["O", 0.8405, 0.976, 0.4982], ["Ga", 0.4639, 0.3229, 0.488], ["O", 0.981, 0.9251, 0.4227], ["Ga", 0.9293, 0.5393, 0.6118], ["O", 0.0848, 0.179, 0.2444], ["O", 0.6644, 0.7334, 0.4336], ["Ta", 0.1986, 0.1525, 0.5714], ["O", 0.431, 0.5104, 0.7379], ["O", 0.0318, 0.1697, 0.8277], ["O", 0.5442, 0.5125, 0.6102], ["Ga", 0.368, 0.9248, 0.4343], ["O", 0.2598, 0.8868, 0.3024], ["O", 0.6158, 0.3809, 0.4025], ["O", 0.9277, 0.442, 0.3993], ["O", 0.8468, 0.2257, 0.2263], ["Ga", 0.86, 0.6147, 0.7906], ["O", 0.8883, 0.5004, 0.7477], ["Ta", 0.4001, 0.0519, 0.8125], ["Ga", 0.0513, 0.5015, 0.7796], ["O", 0.6553, 0.1759, 0.7095], ["O", 0.7843, 0.7145, 0.5577], ["O", 0.6026, 0.8155, 0.3417], ["Ta", 0.3682, 0.3188, 0.3647], ["O", 0.3014, 0.6535, 0.3447], ["Ga", 0.8123, 0.9139, 0.4315], ["O", 0.1309, 0.091, 0.5059], ["O", 0.3397, 0.0084, 0.6902], ["O", 0.1923, 0.7418, 0.6694], ["O", 0.3001, 0.2193, 0.6433], ["O", 0.1166, 0.2658, 0.5853], ["O", 0.4937, 0.8727, 0.412], ["O", 0.6179, 0.0922, 0.3108], ["Ga", 0.5862, 0.2284, 0.3523], ["Ta", 0.9869, 0.156, 0.7606], ["Ga", 0.2423, 0.6529, 0.6182], ["O", 0.0556, 0.9351, 0.6792], ["O", 0.6285, 0.0761, 0.5275], ["Ta", 0.0054, 0.3063, 0.6308], ["O", 0.0376, 0.7252, 0.5902], ["Ga", 0.7182, 0.6505, 0.624], ["Ga", 0.3926, 0.2804, 0.8902], ["O", 0.7466, 0.372, 0.3112], ["Ga", 0.5563, 0.8226, 0.6585], ["O", 0.1537, 0.3989, 0.6761], ["O", 0.2498, 0.361, 0.3313], ["O", 0.928, 0.7995, 0.789], ["O", 0.945, 0.269, 0.3275], ["Ga", 0.232, 0.0982, 0.6969], ["O", 0.7959, 0.4508, 0.5621], ["O", 0.8505, 0.2221, 0.5776], ["Ga", 0.6272, 0.9894, 0.3636], ["O", 0.3855, 0.6152, 0.4473], ["Ga", 0.303, 0.8158, 0.726], ["O", 0.1977, 0.1126, 0.3688], ["Ga", 0.1056, 0.3119, 0.2869], ["O", 0.9823, 0.5736, 0.8306], ["Ga", 0.683, 0.5752, 0.4098], ["Ga", 0.7439, 0.5539, 0.5225], ["O", 0.0651, 0.2355, 0.4227], ["Ga", 0.1331, 0.8553, 0.6388], ["O", 0.9395, 0.1333, 0.6739], ["Ga", 0.7886, 0.2388, 0.287], ["Ga", 0.749, 0.3548, 0.4446], ["O", 0.9876, 0.3222, 0.7579], ["O", 0.5018, 0.8761, 0.7196], ["O", 0.8577, 0.6635, 0.3746], ["Ga", 0.1858, 0.8396, 0.5389], ["O", 0.5536, 0.7823, 0.5408], ["O", 0.2624, 0.8824, 0.7844], ["O", 0.5732, 0.3766, 0.7027], ["O", 0.5668, 0.0482, 0.8113], ["O", 0.3366, 0.2723, 0.4377], ["O", 0.1694, 0.4747, 0.8362], ["O", 0.7963, 0.0135, 0.7593], ["O", 0.1575, 0.4891, 0.262], ["O", 0.8243, 0.5723, 0.4605], ["O", 0.3724, 0.3604, 0.8265], ["O", 0.2961, 0.7668, 0.2293], ["O", 0.3529, 0.9356, 0.4997], ["O", 0.8781, 0.3763, 0.6549], ["Ga", 0.2449, 0.9782, 0.3574], ["O", 0.0816, 0.4996, 0.5979], ["Ga", 0.4915, 0.3444, 0.6353], ["Ga", 0.6473, 0.0388, 0.7519], ["O", 0.5658, 0.2289, 0.6148], ["O", 0.3569, 0.0971, 0.8734], ["Ga", 0.5256, 0.6631, 0.4927], ["Ta", 0.2027, 0.661, 0.2876], ["O", 0.8179, 0.5795, 0.6567], ["O", 0.8651, 0.2673, 0.4722], ["O", 0.9838, 0.9896, 0.5891], ["Ga", 0.2989, 0.5364, 0.7085], ["Ga", 0.7578, 0.3939, 0.6986], ["H", 0.3313, 0.9494, 0.2794], ["H", 0.3136, 0.7262, 0.2004], ["H", 0.8442, 0.2908, 0.2028], ["H", 0.0064, 0.1614, 0.2233], ["H", 0.0387, 0.6231, 0.859], ["H", 0.2611, 0.5572, 0.8327], ["H", 0.6052, 0.318, 0.9205], ["H", 0.0293, 0.8452, 0.7892]]}, "structure_after_r2scan": {"lattice_angstrom": [[10.97, 0.0, 0.0], [-5.485, 9.5, 0.0], [0.0, 0.0, 26.902]], "sites_fractional": [["W", 0.2445, 0.7367, 0.0659], ["S", 0.9108, 0.4028, 0.0081], ["S", 0.9111, 0.4035, 0.1244], ["W", 0.4105, 0.0695, 0.0662], ["S", 0.0776, 0.7365, 0.0077], ["S", 0.0781, 0.7368, 0.1245], ["W", 0.2442, 0.2365, 0.0665], ["S", 0.9112, 0.9032, 0.008], ["S", 0.9114, 0.9031, 0.1246], ["W", 0.4116, 0.5696, 0.0662], ["S", 0.0774, 0.2361, 0.0082], ["S", 0.0774, 0.2363, 0.1248], ["W", 0.5777, 0.9029, 0.0657], ["S", 0.2443, 0.569, 0.0079], ["S", 0.245, 0.5699, 0.1242], ["W", 0.5782, 0.4034, 0.0667], ["S", 0.2444, 0.0706, 0.0078], ["S", 0.2442, 0.0696, 0.1247], ["W", 0.7446, 0.7363, 0.0663], ["S", 0.4117, 0.4026, 0.0084], ["S", 0.4111, 0.4032, 0.1249], ["W", 0.911, 0.0698, 0.0664], ["S", 0.578, 0.7358, 0.0077], ["S", 0.5777, 0.7368, 0.1244], ["W", 0.7443, 0.2355, 0.0665], ["S", 0.4108, 0.9034, 0.0075], ["S", 0.4118, 0.9036, 0.1241], ["W", 0.911, 0.5703, 0.0663], ["S", 0.578, 0.2362, 0.0086], ["S", 0.5775, 0.2357, 0.1248], ["W", 0.078, 0.9034, 0.0662], ["S", 0.7441, 0.5695, 0.008], ["S", 0.7448, 0.5702, 0.1249], ["W", 0.0775, 0.4025, 0.0663], ["S", 0.745, 0.0699, 0.0077], ["S", 0.7433, 0.068, 0.1244], ["O", 0.6833, 0.1812, 0.3978], ["O", 0.3728, 0.6386, 0.6533], ["Ga", 0.7976, 0.1062, 0.5189], ["Ga", 0.6655, 0.2365, 0.5591], ["Ga", 0.5043, 0.0687, 0.6594], ["Ga", 0.1766, 0.3058, 0.8537], ["O", 0.4334, 0.2431, 0.3188], ["O", 0.2147, 0.6104, 0.7504], ["O", 0.5239, 0.9384, 0.6207], ["Ga", 0.9722, 0.742, 0.4305], ["Ga", 0.9122, 0.8702, 0.5314], ["Ga", 0.1172, 0.0999, 0.4361], ["Ta", 0.4817, 0.391, 0.7677], ["Ga", 0.896, 0.9487, 0.6521], ["O", 0.4882, 0.5137, 0.3721], ["O", 0.361, 0.2589, 0.5478], ["Ta", 0.4413, 0.6667, 0.3813], ["O", 0.235, 0.2791, 0.9128], ["Ta", 0.8991, 0.2394, 0.4025], ["Ga", 0.8668, 0.5088, 0.3453], ["O", 0.7078, 0.7987, 0.6538], ["O", 0.6009, 0.2862, 0.4972], ["O", 0.0089, 0.6089, 0.3022], ["Ga", 0.4654, 0.8862, 0.547], ["O", 0.57, 0.3775, 0.904], ["O", 0.5494, 0.5033, 0.4944], ["O", 0.0153, 0.795, 0.4991], ["O", 0.4082, 0.1837, 0.7699], ["O", 0.4035, 0.0511, 0.3866], ["O", 0.2816, 0.7577, 0.5677], ["O", 0.1582, 0.816, 0.405], ["O", 0.787, 0.0298, 0.3936], ["O", 0.6544, 0.5047, 0.795], ["O", 0.2105, 0.9718, 0.5862], ["O", 0.1433, 0.15, 0.7414], ["O", 0.823, 0.9601, 0.4981], ["Ga", 0.446, 0.3084, 0.4874], ["O", 0.963, 0.9096, 0.4226], ["Ga", 0.9123, 0.5233, 0.611], ["O", 0.0703, 0.1524, 0.2501], ["O", 0.6476, 0.7173, 0.4337], ["Ta", 0.1818, 0.1361, 0.571], ["O", 0.4146, 0.4954, 0.7371], ["O", 0.0193, 0.1559, 0.8282], ["O", 0.5283, 0.4967, 0.6098], ["Ga", 0.3493, 0.9073, 0.4331], ["O", 0.2421, 0.8706, 0.3008], ["O", 0.5973, 0.3653, 0.4021], ["O", 0.9081, 0.4269, 0.3998], ["O", 0.8454, 0.223, 0.2278], ["Ga", 0.847, 0.6029, 0.7879], ["O", 0.8714, 0.4812, 0.7477], ["Ta", 0.3842, 0.04, 0.8117], ["Ga", 0.0376, 0.4877, 0.78], ["O", 0.6405, 0.1606, 0.7087], ["O", 0.7672, 0.699, 0.5576], ["O", 0.5878, 0.8007, 0.3417], ["Ta", 0.3505, 0.3026, 0.3641], ["O", 0.2856, 0.6388, 0.3427], ["Ga", 0.7942, 0.8982, 0.4315], ["O", 0.1143, 0.0748, 0.5055], ["O", 0.3255, 0.9939, 0.6899], ["O", 0.1759, 0.7268, 0.6696], ["O", 0.2835, 0.2035, 0.643], ["O", 0.0994, 0.2494, 0.5852], ["O", 0.4774, 0.8572, 0.4115], ["O", 0.6035, 0.0782, 0.3102], ["Ga", 0.5684, 0.2126, 0.3516], ["Ta", 0.9723, 0.1415, 0.7615], ["Ga", 0.2249, 0.6364, 0.6186], ["O", 0.0414, 0.9211, 0.6786], ["O", 0.6105, 0.0607, 0.5273], ["Ta", 0.988, 0.2897, 0.6306], ["O", 0.0201, 0.7094, 0.5897], ["Ga", 0.7021, 0.6354, 0.6238], ["Ga", 0.3868, 0.2734, 0.8906], ["O", 0.7287, 0.3573, 0.3113], ["Ga", 0.5404, 0.8076, 0.6584], ["O", 0.137, 0.3841, 0.6757], ["O", 0.2321, 0.346, 0.3317], ["O", 0.9171, 0.7881, 0.7827], ["O", 0.9279, 0.2557, 0.3284], ["Ga", 0.2176, 0.0834, 0.697], ["O", 0.7787, 0.4354, 0.5614], ["O", 0.8335, 0.2068, 0.5773], ["Ga", 0.6116, 0.975, 0.3632], ["O", 0.3676, 0.5999, 0.446], ["Ga", 0.2873, 0.8024, 0.7261], ["O", 0.1809, 0.0959, 0.3689], ["Ga", 0.0858, 0.2934, 0.2871], ["O", 0.9744, 0.5715, 0.8289], ["Ga", 0.6662, 0.5604, 0.4081], ["Ga", 0.7242, 0.5376, 0.5224], ["O", 0.0473, 0.2197, 0.4233], ["Ga", 0.1165, 0.8391, 0.6383], ["O", 0.9216, 0.1179, 0.6735], ["Ga", 0.7733, 0.2264, 0.2868], ["Ga", 0.7301, 0.3393, 0.444], ["O", 0.9742, 0.3081, 0.7582], ["O", 0.4864, 0.8617, 0.7195], ["O", 0.8411, 0.6487, 0.3737], ["Ga", 0.1674, 0.8223, 0.5385], ["O", 0.5349, 0.7673, 0.5397], ["O", 0.2448, 0.8696, 0.7839], ["O", 0.558, 0.3616, 0.7019], ["O", 0.5518, 0.0388, 0.8102], ["O", 0.3188, 0.2588, 0.4374], ["O", 0.1544, 0.4588, 0.8355], ["O", 0.7812, 0.9996, 0.7602], ["O", 0.1395, 0.4697, 0.2616], ["O", 0.8038, 0.5575, 0.4601], ["O", 0.3607, 0.3491, 0.826], ["O", 0.2747, 0.7443, 0.2264], ["O", 0.3338, 0.9169, 0.4987], ["O", 0.8603, 0.3602, 0.654], ["Ga", 0.2265, 0.9609, 0.356], ["O", 0.0649, 0.4839, 0.5975], ["Ga", 0.4749, 0.3285, 0.6351], ["Ga", 0.6321, 0.0245, 0.7518], ["O", 0.5486, 0.2129, 0.6141], ["O", 0.3483, 0.0897, 0.8726], ["Ga", 0.508, 0.6483, 0.4914], ["Ta", 0.1849, 0.6433, 0.2855], ["O", 0.8022, 0.5647, 0.6563], ["O", 0.8459, 0.2518, 0.4724], ["O", 0.9665, 0.9735, 0.5888], ["Ga", 0.2821, 0.5215, 0.7083], ["Ga", 0.7415, 0.3772, 0.6983], ["H", 0.3054, 0.9341, 0.2759], ["H", 0.2849, 0.696, 0.1979], ["H", 0.8624, 0.2998, 0.206], ["H", 0.992, 0.1244, 0.2278], ["H", 0.0386, 0.6378, 0.8528], ["H", 0.2452, 0.5436, 0.8339], ["H", 0.6077, 0.3223, 0.9178], ["H", 0.0186, 0.8325, 0.7822]]}, "definitions": "The barrier for holes is the channel's valence edge less the insulator's, and that for electrons is the insulator's conduction edge less the channel's. By our own rule, the glass's valence edge passes over one filled level for every 20 anions, which in oxides usually puts it 0.2 to 0.7 eV under the highest, and with nitrogen can put it further. Its conduction edge passes over up to as many empty levels that are spread over fewer than ten atoms.", "run_times": ["r²SCAN and HSE06 on the channel in our DFT code, 2 runs (3 to 12 atoms): 22 to 28 s each on 16 vCPUs (AMD EPYC, Intel Xeon).", "melt, quench and vibrations of the glass with PET-MAD, 6 runs (119 atoms): 1,304 to 4,100 s each on 4 vCPUs (AMD EPYC, Intel Xeon).", "r²SCAN relaxation of the glass in our DFT code, 6 runs (119 atoms): 457 to 924 s each on 16 vCPUs (AMD EPYC, Intel Xeon).", "levels of the glass in our DFT code, once with HSE06 and twice with dielectric-dependent PBE0, 6 runs (119 atoms): 410 to 1,255 s each on 16 vCPUs (AMD EPYC, Intel Xeon).", "melt and quench of the film with PET-MAD, 16 runs (136 atoms): 1,053 to 2,653 s each on 4 vCPUs (AMD EPYC, Intel Xeon).", "relaxation of the sheet on the film with PET-MAD and D3, 16 runs (172 atoms): 337 to 1,108 s each on 4 vCPUs (AMD EPYC, Intel Xeon).", "r²SCAN+rVV10 relaxation of the stack in our DFT code, 16 runs (172 atoms): 67 to 192 s each on 16 vCPUs (AMD EPYC, Intel Xeon)."]}